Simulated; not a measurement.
{"formula": "K3ReClF6", "space_group": "P4/mbm", "property": "a calculation that gave no result", "of": {"calculation": "magnetocrystalline anisotropy", "settings": {"functional": "r2SCAN", "self-consistent": false}}, "method": {"name": "magnetocrystalline anisotropy, for the crystal as relaxed in r²SCAN", "program": "dft"}, "notes": ["The remaining notes are on the crystal's structure and ground state.", "With spin–orbit coupling a gap in r²SCAN is usually too narrow, so it needn't be nearer the real one than the gap without.", "The magnetic orders were compared without spin–orbit coupling, which is strong on Re, and can change which is lowest.", "r²SCAN can choose the wrong magnetic order, or give one to a crystal that really has none."], "caution": "The crystal's structure or ground state is in some doubt; see the notes after the results.", "structure": {"cell": {"a": 8.187, "c": 5.991}, "sites": [["K", "2a", 0, 0, 0], ["K", "4h", 0.178, 0.678, 0.5], ["Re", "2d", 0, 0.5, 0], ["Cl", "2b", 0, 0, 0.5], ["F", "4g", 0.1693, 0.6693, 0], ["F", "8k", 0.3859, 0.8859, 0.2427]], "relaxed_in": "r²SCAN", "starting_structure": "a calculated one from the Materials Project"}, "ground_state": {"method": "r²SCAN", "program": "dft", "energy_above_hull_meV_per_atom": 22, "magnetic_order": "ferromagnetic", "kind_of_order_is_decided_in_this_method": false}, "notes_on_the_results": {"notes": ["The anisotropy is not settled, since the spins' response to spin–orbit coupling could not be solved in second variation. Self-consistent runs, which don't need that response, weren't made.", "The remaining notes are on the crystal's structure and ground state.", "The magnetic order is undecided, since the lowest states are too close to rank with confidence.", "The gap depends on the order: in r²SCAN and on the same k-points, another state, with opposed spins and no net moment, has a gap that is 0.06 eV wider.", "Without a U, the gap in r²SCAN of a compound with moments on an open d shell can be several times too narrow."]}, "run_times": {"this_calculation": ["r²SCAN single point with force-theorem magnetic anisotropy, stopped by an error (22 atoms, 36 k-points, spin-polarised): 36 s on 16 vCPUs (AMD EPYC).", "r²SCAN single point (22 atoms, 36 k-points, spin-polarised): 35 s on 4 vCPUs (AMD EPYC).", "pymatgen, Ewald sums of magnetic dipoles: 1 s on 4 vCPUs (AMD EPYC).", "Together these used 12 vCPU-minutes."]}}